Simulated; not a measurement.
{"what": "The least recoil energy that knocks Zn(OH₂) off a surface, as in sputtering and in the ion step of plasma atomic layer etching", "surface": "bare amorphous InGaZnO₄, then modified (added HF: 9 in the cell, or 7.7 per nm²)", "kick": "It's given to the group Zn(OH₂), led by its Zn, along the outward normal. All its atoms get the same velocity, whereas a real collision usually hits one. Of a recoil of the Zn alone, only 78% would be the motion of the group as a whole, so its threshold could be quite different.", "series": "Other records change the material, its ending, the modifier, its coverage, the kicked atoms or the angle.", "method": "Born–Oppenheimer molecular dynamics in plane-wave PAW DFT, with r²SCAN in VASP, a cutoff of 400 eV and no dipole correction. It has Γ alone, Gaussian smearing of 0.08 eV, whose free energy it follows, and the PAW files F, Ga_d, H, In_d, O and Zn.", "search": "The kicked atoms are given one common velocity, and the rest start still, at 0 K. Velocity Verlet moves them on VASP's forces, with no thermostat and a time step that keeps each move under about 0.1 Å. As bonds stretch, the electrons are solved again from spin-polarised starts, and a lower state is taken. A trial near the threshold then goes back to about where that state became the lower. The energy that it still gains is added to the outward motion of the kicked atoms and their ligands. A trial ends once the leading atom has turned back, or has come clear, with whatever it carries, by 2.5 Å more than the covalent radii's sum and at least 4 Å, or by 0.8 Å less once it's over the whole slab and pulled by under 0.2 eV/Å. One that does neither in 1.6 ps or 700 steps, or that nears the slab's next image, counts as not leaving. One that is clear counts as leaving if it has energy to spare. That is its kinetic energy along the normal, less the binding that remains and the numerical drift of the total energy, of which a hot molecule, or one with atoms that weren't kicked, is charged only its rise's share. The binding comes from the slab and the fragment calculated apart, each neutral and as it stands. Kicks are tried until one that takes it off and one that doesn't lie within 6%. That assumes that a stronger kick never does less, which can fail where the atom runs into others or can take them with it. Where that seemed likely, a weaker kick was tried too.", "limits": "This is one site and one direction, and counts only the first flight. What leaves is taken to be neutral, and the electrons stay in their lowest state that was found. Their total spin is free to change, which a real flight may be too quick for, and would then cost more. There are no vibrations, which would spread the threshold, and no spin–orbit coupling, which would lower it for a heavy open-shell atom. It isn't the ion energy at which sputtering begins, since an ion passes on only part of its energy, and that has to be turned outwards.", "check_against_measurements": "Three thresholds in r²SCAN were checked against electron-beam damage. A threshold's largest part is the energy to free an atom, which was checked by 24 elements' cohesive energies, without zero-point or spin–orbit terms. In r²SCAN those are a mean of 0.36 eV (6%) off, and the differences between elements 0.51 eV (25%), of which 94% have the right sign. The three thresholds meet the marks that were set beforehand, and those differences miss theirs, of 20%. Neither check has a surface of this sort, so it's unchecked.", "slab": "Ga₁₂In₁₂Zn₁₂F₉H₁₅O₅₁, over 116 Å². The slab was cut from a glass that the learned potential PET-MAD-S 1.6 quenched from the melt, and that r²SCAN+rVV10 relaxed to zero stress. Its lower part is held, and carries three split water molecules. That potential placed the water, and annealed the slab, and r²SCAN+rVV10 then chose among several forms. Of the surface before its modification: This is one patch of 1.2 nm² of one glass, whose sites differ from each other and from other patches'. The modified layer is the lowest, in r²SCAN+rVV10 in our DFT code, of those that learned potentials proposed after 10,512 trial structures. A plasma leaves a layer that is less ordered, and often thicker. Its lattice is r²SCAN+rVV10's, from our DFT code. Its free atoms were relaxed in r²SCAN in VASP, to a largest force of 0.03 eV/Å.", "threshold_in_r²SCAN": {"eV": 7.8, "between_eV": [7.594, 8.012], "found": "as the middle of those two kicks, to within 2.7%", "the_Zn_leaves_just_above_it_as": "ZnF₂"}, "the_kicked_atoms": {"about": "In r²SCAN, before the kick. Bonds are judged by distance, up to 1.25 times the covalent radii's sum, but none is counted between a compound's cations, and only one for an H on a non-metal. Bader's charges scatter by about 0.1 e between like atoms.", "kicked_mass_Da": 83.4, "depth_of_the_Zn_under_the_highest_atom_Å": 2.37, "bonds_to_the_rest_Å": {"Zn–O": [1.99, 2.03], "Zn–F": [1.94, 2.06]}, "bonds_within_the_group_Å": {"Zn–O": [2.08], "O–H": [0.97, 1.01]}, "in_the_way": "Going straight, a kicked Zn would pass 1.72 Å from F 101. They're 1.94 Å apart at rest, and their covalent radii sum to 1.79. That atom is carried off too.", "Bader_charges_e": {"the_kicked_Zn": 1.43, "the_whole_group": 1.48, "mean_of_the_atoms_that_hold_it": {"F": -0.77, "O": -1.26}}, "the_slab's_gap_on_these_k_points_eV": 2.34}, "frozen_removal_energy": {"about": "The energy to take the kicked atoms far away with every atom frozen, theirs and the slab's, as single points on the r²SCAN structure. The slab and the free atoms are each neutral, and each the lowest that a few starting spins led to. The other methods start from r²SCAN's electronic states, and only rVV10 has long-range dispersion. Nothing relaxes, so it's more than a desorption energy.", "eV": {"r²SCAN": 10.57, "r²SCAN+rVV10": 10.9, "PBEsol": 9.79, "RPBE": 8.12, "HSE06": 10.96}, "the_methods": "agree that it costs energy", "spread_eV": 2.84, "spread_%_of_r²SCAN's": 26.9, "moments_in_r²SCAN_μB": {"free Zn(OH₂)": 0, "the slab that is left": 1.98}}, "trials_in_r²SCAN": [{"kick_eV": 6.823, "outcome": "the Zn turned back", "after_fs": 211, "steps_calculated": 141, "highest_rise_of_the_group's_centre_Å": 2.66, "drift_of_the_total_energy_%_of_the_kick": 6.8}, {"kick_eV": 7.594, "outcome": "the Zn was still attached when the time ran out", "after_fs": 1006, "steps_calculated": 701, "highest_rise_of_the_group's_centre_Å": 5.15, "drift_of_the_total_energy_%_of_the_kick": 27.4}, {"kick_eV": 8.012, "outcome": "ZnF₂ leaves", "kicked_atoms_that_the_Zn_left_behind": ["H₂O"], "after_fs": 444, "steps_calculated": 297, "highest_rise_of_the_group's_centre_Å": 6.13, "binding_that_remains_eV": 0.03, "spare_eV": 0.25, "drift_of_the_total_energy_%_of_the_kick": 11.7}, {"kick_eV": 8.452, "outcome": "ZnF₂(OH₂) leaves, and is so stretched that it may come apart", "after_fs": 373, "steps_calculated": 249, "highest_rise_of_the_group's_centre_Å": 5.61, "binding_that_remains_eV": 0.15, "spare_eV": 0.17, "drift_of_the_total_energy_%_of_the_kick": 9.6}, {"kick_eV": 9.407, "outcome": "ZnF₂(OH₂) leaves, and is so stretched that it may come apart", "after_fs": 401, "steps_calculated": 270, "highest_rise_of_the_group's_centre_Å": 6.54, "binding_that_remains_eV": 0.11, "spare_eV": 0.18, "drift_of_the_total_energy_%_of_the_kick": 8.6}, {"kick_eV": 9.924, "outcome": "ZnF₂ leaves", "kicked_atoms_that_tore_off_the_Zn": ["H₂O"], "others_that_flew_clear_and_were_taken_out": ["H₂O, with 0.05 eV along the normal"], "after_fs": 345, "steps_calculated": 233, "highest_rise_of_the_group's_centre_Å": 6.45, "binding_that_remains_eV": 0.08, "spare_eV": 0.48, "drift_of_the_total_energy_%_of_the_kick": 7.9}, {"kick_eV": 10.47, "outcome": "ZnF₂(OH₂) leaves, and is so stretched that it may come apart", "after_fs": 306, "steps_calculated": 207, "highest_rise_of_the_group's_centre_Å": 6.56, "binding_that_remains_eV": 0.02, "spare_eV": 1.02, "drift_of_the_total_energy_%_of_the_kick": 6.3}, {"kick_eV": 15.1, "outcome": "ZnF₂(OH₂) leaves", "after_fs": 134, "steps_calculated": 91, "highest_rise_of_the_group's_centre_Å": 5.3, "kinetic_energy_along_the_normal_eV": 5.28, "binding_that_remains_eV": 0.05, "spare_eV": 5.0, "drift_of_the_total_energy_%_of_the_kick": 2.3}], "the_slowest_flight_that_left": {"about": "In r²SCAN, after the kick of 8.012 eV. The rise, the kinetic energy and the pull are along the normal, for the centre of mass of the kicked atoms with any ligands that hung on them, less any that have broken away. Their moment is that within the PAW spheres, which hold only part of it.", "columns": ["fs", "rise_Å", "kinetic_energy_eV", "the_cell's_potential_energy_eV", "pull_back_eV_per_Å", "moment_μB"], "rows": [[13.3, 0.56, 6.93, 1.0, 3.12, 0.0], [25.3, 1.01, 5.5, 2.08, 3.17, 0.0], [40.3, 1.51, 3.93, 3.24, 3.15, 0.0], [59.8, 2.02, 2.25, 4.49, 3.31, 0.0], [85.3, 2.5, 1.13, 4.98, 0.67, 0.0], [121.3, 3.0, 0.57, 5.15, 0.53, 0.0], [170.8, 3.5, 0.34, 5.47, 0.14, 0.0], [230.8, 4.01, 0.64, 5.32, 0.0], [276.2, 4.51, 0.38, 5.52, -0.19, 0.0], [334.7, 5.04, 0.26, 5.64, 0.03, 0.0], [384.2, 5.5, 0.42, 5.87, 0.39, 0.0], [430.7, 6.01, 0.35, 5.79, 1.08, 0.0]], "hardest_pull_eV_per_Å": 3.35, "at_a_rise_of_Å": 1.88, "as_ZnF₂_comes_clear": {"angle_from_the_normal_deg": 19, "kinetic_energy_of_its_sideways_motion_eV": 0.05, "kinetic_energy_of_its_rotation_and_vibration_eV": 0.38, "kinetic_energy_of_the_slab_eV": 1.92, "largest_move_of_an_atom_of_the_slab_Å": 9.78}}, "tests_of_the_method": {"The frozen removal energy in r²SCAN on a shifted 2×2 mesh": {"eV": 10.59, "difference_eV": 0.02, "difference_%": 0.2}}, "structure": {"about": "In Å, with atoms counted from 0.", "cell": [[10.829, 0.0, 0.0], [0.318, 10.751, 0.0], [0.0, 0.0, 26.3]], "symbols": ["O", "O", "Zn", "Zn", "O", "In", "In", "O", "O", "O", "Zn", "O", "O", "In", "Ga", "Ga", "O", "O", "O", "O", "O", "Zn", "O", "In", "In", "O", "O", "O", "O", "In", "O", "In", "Zn", "O", "Ga", "Zn", "In", "O", "Zn", "O", "O", "H", "H", "O", "H", "H", "O", "H", "H", "In", "O", "O", "O", "O", "Ga", "O", "O", "Zn", "O", "O", "Ga", "O", "O", "O", "O", "Ga", "Ga", "In", "Zn", "O", "Zn", "In", "In", "Ga", "O", "O", "O", "O", "Ga", "O", "O", "Zn", "O", "Zn", "O", "O", "O", "O", "O", "Ga", "O", "Ga", "Ga", "H", "F", "H", "F", "H", "F", "F", "H", "F", "H", "F", "H", "H", "F", "F", "H", "F", "H"], "positions": [[8.868, 9.608, 3.05], [4.489, 2.702, 5.114], [3.717, 7.121, 3.902], [6.086, 3.032, 4.03], [6.423, 4.947, 3.963], [3.377, 4.463, 5.578], [2.622, 1.39, 5.402], [1.716, 3.176, 5.243], [3.888, 10.652, 4.162], [0.259, 7.92, 5.051], [0.766, 6.134, 4.088], [2.601, 5.678, 4.016], [10.501, 5.272, 5.447], [7.698, 0.346, 4.124], [4.83, 9.322, 5.173], [9.493, 8.29, 4.071], [5.386, 7.717, 4.442], [3.435, 8.628, 6.243], [8.09, 4.944, 6.619], [6.345, 10.305, 5.376], [8.415, 7.617, 5.45], [1.709, 9.127, 5.236], [9.246, 10.39, 5.787], [6.727, 6.307, 5.645], [10.23, 7.105, 6.838], [7.258, 2.042, 5.269], [2.184, 5.177, 7.183], [3.678, 0.929, 7.12], [9.913, 2.411, 6.734], [0.573, 3.853, 6.89], [4.987, 5.459, 6.582], [7.68, 9.351, 6.783], [4.381, 7.154, 7.381], [0.994, 0.127, 5.881], [10.218, 0.599, 6.681], [8.079, 2.971, 6.749], [5.629, 1.426, 6.6], [6.286, 7.765, 7.385], [2.419, 8.978, 7.968], [6.467, 2.804, 7.964], [10.09, 6.826, 2.95], [9.985, 6.903, 2.0], [9.552, 5.044, 5.396], [6.706, 1.677, 2.732], [6.159, 1.301, 2.038], [6.772, 5.285, 3.134], [2.513, 8.651, 3.381], [1.832, 8.44, 2.737], [3.297, 10.146, 3.561], [2.181, 5.664, 9.17], [0.624, 8.335, 7.955], [3.296, 7.439, 8.947], [10.423, 5.449, 8.194], [7.08, 5.728, 9.183], [10.275, 9.222, 9.075], [8.797, 8.26, 8.331], [6.495, 0.048, 8.075], [5.648, 4.563, 8.293], [2.606, 10.374, 9.254], [1.352, 2.419, 8.463], [2.821, 1.285, 8.712], [10.027, 0.214, 8.47], [4.116, 4.697, 9.572], [4.244, 1.758, 9.793], [8.722, 3.316, 9.424], [8.668, 4.98, 8.534], [7.125, 7.611, 9.191], [6.523, 1.388, 9.681], [4.04, 8.061, 10.719], [2.55, 8.759, 11.878], [9.605, -0.003, 11.977], [1.471, 2.404, 12.551], [10.366, 2.024, 9.562], [4.438, 3.292, 10.741], [4.653, 6.287, 11.495], [7.835, 8.041, 10.932], [0.255, 1.175, 11.359], [10.251, 6.825, 12.811], [7.93, 3.975, 11.16], [6.282, 10.917, 11.386], [1.386, 6.204, 10.957], [0.748, 7.869, 11.845], [10.628, -0.561, 13.701], [1.823, 10.424, 10.984], [3.287, 3.535, 12.193], [6.289, 3.16, 10.917], [5.663, 8.714, 9.8], [9.161, 5.406, 10.951], [10.759, 9.303, 10.827], [8.508, 6.8, 12.159], [0.688, 4.253, 13.242], [6.883, 9.245, 12.021], [10.846, 5.262, 11.779], [2.998, 9.006, 12.703], [0.644, 3.699, 10.72], [3.18, 4.481, 12.387], [8.93, 3.027, 12.353], [-0.497, 9.819, 14.35], [8.458, 0.86, 10.504], [0.952, 1.57, 14.348], [11.095, 0.242, 14.101], [8.311, 10.15, 12.878], [0.074, 4.16, 13.982], [7.144, 5.401, 12.406], [4.601, 5.675, 10.69], [5.517, 6.172, 11.936], [5.173, 8.781, 12.536], [7.492, 7.826, 13.402], [5.317, 10.98, 11.49], [2.795, 0.807, 12.164], [5.591, 9.466, 9.181]], "held_atoms": [0, 1, 2, 3, 4, 5, 6, 7, 8, 9, 10, 11, 12, 13, 14, 15, 16, 17, 18, 19, 20, 21, 22, 23, 24, 25, 26, 27, 28, 29, 30, 31, 32, 33, 34, 35, 36, 37, 38, 39, 40, 41, 42, 43, 44, 45, 46, 47, 48], "kicked_atoms": [70, 82, 97, 100], "direction_of_the_kick": [0, 0, 1], "moves_of_over_0.2_Å_by_the_end_of_the_trial_at_8.012_eV": {"O 63": [-0.06, -0.08, 0.22], "In 67": [0.39, 0.04, 0.01], "Zn 68": [-0.05, 0.34, 0.05], "O 69": [0.05, 0.23, 0.22], "Zn 70": [1.45, 1.63, 6.13], "In 71": [0.32, 0.17, -0.07], "In 72": [0.25, 0.05, -0.03], "Ga 73": [0.18, 0.01, -0.14], "O 74": [0.13, 0.31, -0.06], "O 76": [0.47, 0.26, -0.12], "O 77": [0.2, 0.02, 0.04], "O 79": [0.55, 0.1, 0.22], "O 80": [0.3, 0.05, 0.07], "Zn 81": [0.26, 0.1, 0.09], "O 82": [-0.53, 8.13, 4.79], "Zn 83": [-0.29, -0.12, -0.09], "O 84": [0.35, 0.11, 0.05], "O 86": [0.19, 0.23, 0.15], "O 87": [0.19, 0.11, -0.13], "Ga 89": [0.27, 0.13, -0.03], "O 90": [-0.21, -0.16, -0.17], "Ga 92": [0.19, 0.13, -0.07], "H 93": [-0.07, 0.34, 0.23], "F 94": [0.23, 0.24, -0.25], "H 95": [0.25, 0.12, -0.11], "F 96": [0.09, 0.19, 0.05], "H 97": [-0.58, 9.04, 3.69], "F 98": [0.29, 0.28, 0.0], "F 99": [-1.58, 0.45, 2.36], "H 100": [-0.79, 6.7, 3.68], "F 101": [4.08, 1.72, 6.49], "H 102": [-0.49, -0.53, -0.94], "F 103": [0.24, 0.12, -0.06], "H 104": [0.13, 0.24, 0.02], "H 105": [0.06, 0.27, 0.03], "F 107": [0.35, 0.53, -0.16], "H 108": [0.59, 0.22, 0.33], "F 109": [-0.43, 0.27, 1.66], "H 110": [0.28, 0.23, 0.12]}}, "run_times": ["r²SCAN relaxation in VASP (111 atoms): 916 s on 32 vCPUs (Intel Xeon).", "single point in VASP (r²SCAN), 10 runs (105 to 111 atoms): 126 to 1,637 s each on 32 vCPUs (AMD EPYC, Intel Xeon).", "single points of a free atom or molecule in VASP, in several spin states (r²SCAN), 7 runs (3 to 6 atoms): 73 to 562 s each on 16 vCPUs (AMD EPYC, Intel Xeon).", "a leg of a r²SCAN trajectory in VASP, 36 runs (111 atoms): 184 to 4,936 s each on 32 vCPUs (AMD EPYC, Intel Xeon).", "single points in VASP (r²SCAN, r²SCAN+rVV10, PBEsol, RPBE), 2 runs (107 to 111 atoms): 326 to 1,240 s each on 32 vCPUs (AMD EPYC, Intel Xeon).", "single points of a free atom or molecule in VASP, in several spin states (r²SCAN, r²SCAN+rVV10, PBEsol, RPBE) (4 atoms): 331 s on 16 vCPUs (AMD EPYC).", "r²SCAN single point in VASP, with Bader's charges by critic2 (111 atoms): 152 s on 32 vCPUs (Intel Xeon).", "single points in VASP (r²SCAN, HSE06), 2 runs (107 to 111 atoms): 2,468 to 8,170 s each on 32 vCPUs (AMD EPYC).", "single points of a free atom or molecule in VASP, in several spin states (r²SCAN, HSE06) (4 atoms): 170 s on 16 vCPUs (Intel Xeon)."]}